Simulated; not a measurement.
{"formula": "Mg4Pt2Ga3", "space_group": "C2/m", "property": "electric field gradients and quadrupole couplings", "method": {"name": "r²SCAN", "program": "dft", "known_error": "These runs use's own PAW data, which differ from the ground state's."}, "notes": ["The gradients are for atoms at rest. Vzz is the tensor's principal value of largest size. A coupling is the size of eQVzz/h, for the isotope's tabulated quadrupole moment Q (Stone, IAEA, INDC(NDS)-0833, 2021). A site's number counts its element's sites in the structure's order.", "Spin–orbit coupling is left out, which can move the gradients at and beside Pt. In our tests it moved some heavy elements' by next to nothing, and Bi's in Bi₂Se₃ by over half.", "We haven't compared a gradient at Pt with measurement, so the known error doesn't cover it."], "caution": "Some of these results are doubtful; see the notes after them.", "values": {"sites": {"Mg1": {"Vzz_1e21_V_per_m2": -1.22, "asymmetry": 0.6, "isotope": "25Mg", "quadrupole_coupling_size_MHz": 5.85, "highest_NQR_line_MHz": 1.65}, "Mg2": {"Vzz_1e21_V_per_m2": -1.89, "asymmetry": 0.23, "isotope": "25Mg", "quadrupole_coupling_size_MHz": 9.08, "highest_NQR_line_MHz": 2.7}, "Pt": {"Vzz_1e21_V_per_m2": -8.52, "asymmetry": 0.58, "Vzz_axis": "along b"}, "Ga1": {"Vzz_1e21_V_per_m2": 13.5, "asymmetry": 0.86, "isotope": "69Ga", "quadrupole_coupling_size_MHz": 55.7, "highest_NQR_line_MHz": 31.1}, "Ga2": {"Vzz_1e21_V_per_m2": 12.6, "asymmetry": 0.3, "isotope": "69Ga", "quadrupole_coupling_size_MHz": 52.3, "highest_NQR_line_MHz": 26.5}}}, "structure": {"cell": {"a": 13.825, "b": 4.242, "c": 5.515, "beta": 98.18}, "sites": [["Mg", "4i", 0.2134, 0, 0.1802], ["Mg", "4i", 0.4142, 0, 0.6286], ["Pt", "4i", 0.4023, 0, 0.1098], ["Ga", "2a", 0, 0, 0], ["Ga", "4i", 0.1439, 0, 0.6672]], "relaxed_in": "r²SCAN", "starting_structure": "a calculated one from the Alexandria database"}, "ground_state": {"method": "r²SCAN", "program": "dft", "energy_above_hull_meV_per_atom": 68, "magnetic_order": "none"}, "notes_on_the_results": {"notes": ["By Löwdin's projections in the DFT code, Pt's d orbitals hold 9.21 electrons, and dxy + dx²−y² − (dxz + dyz)/2 − dz² is +0.13, with z along the axis of Vzz. These counts move charge from anions to cations, so they compare only between sites with like neighbours, and to about 0.03 electron. A positive imbalance makes Vzz more positive, but uneven p orbitals, which aren't counted, often outweigh it.", "The gradient at Pt is what is left of large parts that cancel.", "At Mg1, Mg2, Ga1 and Ga2, a coarser mesh of k-points may change the gradient by up to a quarter, or by 0.04 × 10²¹ V/m² where it is small.", "Where the asymmetry is near 1, Vzz's sign and axis say little."]}, "run_times": {"this_property": ["r²SCAN single point with electric field gradients (9 atoms, 2,880 k-points): 33 s on 16 vCPUs (Intel Xeon).", "r²SCAN single point with electric field gradients on a coarser k-mesh as a check (9 atoms, 1,200 k-points): 49 s on 4 vCPUs (Intel Xeon).", "r²SCAN single point (9 atoms, 576 k-points): 13 s on 16 vCPUs (AMD EPYC).", "Together these used 16 vCPU-minutes."]}}